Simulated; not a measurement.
{"formula": "Tl3Cr2ZrSe6", "space_group": "C2/m", "property": "plasma frequency and Fermi velocity", "method": {"name": "r²SCAN+rVV10", "program": "The DFT code and BoltzTraP2 26.3.1", "known_error": "In our tests on 28 metals, its plasma frequencies missed the measured ones by 13% in the median and were mostly too high, most of all in the magnets Fe and FeSn, at 1.7 and 2.6 times the measured."}, "notes": ["BoltzTraP2 interpolated the bands from 1581 irreducible k-points. The sums over the Fermi surface are at 300 K, without spin–orbit coupling. The plasma frequency is Drude's, unscreened. All electrons are taken to have one mean free path λ, which isn't calculated. Correlations that make electrons heavier are left out.", "These are the figures of the magnetic order that is given, and can change much with that order.", "The remaining notes are on the crystal's structure and ground state.", "Without a U, r²SCAN+rVV10 can turn an insulating sulfide or selenide with moments into a metal, as r²SCAN did GaV₄S₈ in our tests, though most such metals had no gap in HSE06 either.", "r²SCAN+rVV10 can give a metal moments that are too large, or that the real one lacks, and can choose the wrong order."], "structure": {"cell": {"a": 6.508, "b": 11.274, "c": 8.247, "beta": 105.31}, "sites": [["Tl", "2a", 0, 0, 0], ["Tl", "4g", 0, 0.3355, 0], ["Cr", "4h", 0, 0.1664, 0.5], ["Zr", "2d", 0, 0.5, 0.5], ["Se", "4i", 0.2146, 0, 0.6833], ["Se", "8j", 0.235, 0.3263, 0.6847]], "relaxed_in": "r²SCAN+rVV10", "starting_structure": "a calculated one from the Alexandria database"}, "values": {"plasma_frequency_eV": 1.7, "rms_fermi_velocity_1e5_m_per_s": 3.73, "resistivity_times_mean_free_path_1e-16_ohm_m2": 67.8, "lowest_plasma_frequency_eV": 1.34, "highest_plasma_frequency_eV": 1.89, "resistivity_times_mean_free_path_along_best_axis_1e-16_ohm_m2": 57.4, "resistivity_times_mean_free_path_along_worst_axis_1e-16_ohm_m2": 96.6, "spin_polarisation_of_current_percent": 99}, "ground_state": {"method": "r²SCAN+rVV10", "program": "dft", "energy_above_hull_meV_per_atom": 18, "magnetic_order": "ferromagnetic"}, "notes_on_the_results": {"notes": ["The plasma frequency is 1.89 eV at 11° from a, 1.82 along b and 1.34 at 11° from the normal to the ab plane, with a root mean square of 1.70.", "The resistivity times λ is 57.4 × 10⁻¹⁶ Ω m² at 12° from a, 60.7 along b and 96.6 at 12° from the normal to the ab plane, with a harmonic mean of 67.8.", "The mean plasma frequency is 1.70 eV for the majority spin and 0.11 eV for the minority spin, which add in squares. In these sums the two spins have 0.19 and 0.01 states per eV and atom, with root-mean-square velocities of 3.79 and 1.35 × 10⁵ m/s. With one relaxation time, the current's spin polarisation is 99%, in favour of the majority spin."]}, "run_times": {"this_property": ["r²SCAN+rVV10 single point with band energies, 9 runs (12 atoms, 384 k-points, spin-polarised): from 82 s (bands at 527 k-points) to 5.6 min (bands at 320 k-points) on 16 vCPUs, summing to 30 min.", "BoltzTraP2, band interpolation and Boltzmann transport, 4 runs (12 atoms, 5 bands): from 2 s (214 irreducible k-points) to 15 s (1,581 irreducible k-points) on 4 vCPUs (AMD EPYC), summing to 23 s.", "Together these used 8.0 vCPU-hours."]}}